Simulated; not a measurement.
{"formula": "FePd4CuGa2", "space_group": "P4/mmm", "property": "Bader charges", "method": {"name": "r²SCAN, with Bader's analysis of the density", "program": "our DFT code", "known_error": "In our tests on over 100 crystals, our DFT code's and VASP's mean charges of an element differed by 0.01 e in the median, and by about 0.3 e at most, in perchlorates, where our DFT code's match a calculation with all the electrons."}, "notes": ["Sites are numbered by element in the order of the structure's list, and are given only where an element's atoms differ by 0.05 e or more.", "A Bader charge is not an oxidation state: in a salt it's usually smaller, and in an alloy it also counts how the atoms share the space.", "Our own script averages the atoms' charges, and gives any maximum of the density on a bond between two like atoms of a non-metal or metalloid to those atoms.", "Electrons between the atoms, as in an electride, count as an atom's unless the density has a maximum there.", "The remaining notes are on the crystal's structure and ground state.", "r²SCAN puts the magnetic metals Cr, Fe and Co too low in energy beside many of their compounds, so one that has been made can seem unstable, most of all where that element is among its competing phases.", "r²SCAN can give a metal moments that are too large, or that the real one lacks, and can choose the wrong order."], "caution": "The crystal's structure or ground state is in some doubt; see the notes after the results.", "structure": {"cell": {"a": 4.433, "c": 5.668}, "sites": [["Fe", "1a", 0, 0, 0], ["Pd", "4i", 0, 0.5, 0.2485], ["Cu", "1d", 0.5, 0.5, 0.5], ["Ga", "1b", 0, 0, 0.5], ["Ga", "1c", 0.5, 0.5, 0]], "relaxed_in": "r²SCAN", "starting_structure": "a calculated one from the Open Quantum Materials Database"}, "values": {"mean_charges_e": {"Fe": 0.7, "Pd": -0.51, "Cu": 0.22, "Ga": 0.57}, "charges_of_unlike_sites_e": {"Ga1": 0.53, "Ga2": 0.61}, "mean_basin_volumes_Å3": {"Fe": 10.6, "Pd": 16.4, "Cu": 11.2, "Ga": 11.9}}, "ground_state": {"method": "r²SCAN", "program": "our DFT code", "energy_above_hull_meV_per_atom": 61, "magnetic_order": "antiferromagnetic", "kind_of_order_is_decided_in_this_method": false}, "notes_on_the_results": {"notes": ["The remaining notes are on the crystal's structure and ground state.", "The magnetic order is undecided, since the lowest states are too close to rank with confidence."]}, "run_times": {"this_property": ["Our DFT code, r²SCAN single point with Bader charges (16 atoms, 384 k-points, spin-polarised): 39 s on 16 vCPUs (AMD EPYC)."]}}